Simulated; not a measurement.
{"formula": "Sc6MgCu5", "space_group": "Cmmm", "property": "electric field gradients and quadrupole couplings", "method": {"name": "r²SCAN", "program": "dft", "known_error": "In our tests on 74 crystals, 83 quadrupole couplings of various elements lay typically 10% from the measured ones, and within 25% four times in five, though small ones can be far off."}, "notes": ["The gradients are for atoms at rest. Vzz is the tensor's principal value of largest size. A coupling is the size of eQVzz/h, for the isotope's tabulated quadrupole moment Q (Stone, IAEA, INDC(NDS)-0833, 2021). A site's number counts its element's sites in the structure's order."], "caution": "Some of these results are doubtful; see the notes after them.", "values": {"sites": {"Sc1": {"Vzz_1e21_V_per_m2": -0.83, "asymmetry": 0.45, "isotope": "45Sc", "quadrupole_coupling_size_MHz": 4.43, "highest_NQR_line_MHz": 0.93}, "Sc2": {"Vzz_1e21_V_per_m2": 0.55, "asymmetry": 0.12, "isotope": "45Sc", "quadrupole_coupling_size_MHz": 2.91, "highest_NQR_line_MHz": 0.623}, "Mg": {"Vzz_1e21_V_per_m2": -0.47, "asymmetry": 0.92, "isotope": "25Mg", "quadrupole_coupling_size_MHz": 2.28, "highest_NQR_line_MHz": 0.611}, "Cu1": {"Vzz_1e21_V_per_m2": 1.74, "asymmetry": 0.78, "Vzz_axis": "along a", "isotope": "63Cu", "quadrupole_coupling_size_MHz": 9.24, "highest_NQR_line_MHz": 5.07}, "Cu2": {"Vzz_1e21_V_per_m2": -1.18, "asymmetry": 0.15, "Vzz_axis": "along a", "isotope": "63Cu", "quadrupole_coupling_size_MHz": 6.3, "highest_NQR_line_MHz": 3.16}, "Cu3": {"Vzz_1e21_V_per_m2": -0.47, "asymmetry": 0.06, "Vzz_axis": "along a", "isotope": "63Cu", "quadrupole_coupling_size_MHz": 2.5, "highest_NQR_line_MHz": 1.25}}}, "structure": {"cell": {"a": 4.636, "b": 13.983, "c": 6.598}, "sites": [["Sc", "4k", 0, 0, 0.2668], ["Sc", "8n", 0, 0.3271, 0.2547], ["Mg", "2b", 0.5, 0, 0], ["Cu", "2c", 0.5, 0, 0.5], ["Cu", "4i", 0, 0.1528, 0], ["Cu", "4j", 0, 0.1666, 0.5]], "relaxed_in": "r²SCAN", "starting_structure": "a calculated one from the Alexandria database"}, "ground_state": {"method": "r²SCAN", "program": "dft", "energy_above_hull_meV_per_atom": 37, "magnetic_order": "none"}, "notes_on_the_results": {"notes": ["At Cu2, a coarser mesh of k-points changes the gradient by 6%.", "At Cu3, a coarser mesh of k-points changes the gradient by 16%.", "By Löwdin's projections, Cu1's d orbitals hold 9.68 electrons, and dxy + dx²−y² − (dxz + dyz)/2 − dz² is +0.01, with z along the axis of Vzz; Cu2's d orbitals hold 9.69 electrons, and dxy + dx²−y² − (dxz + dyz)/2 − dz² is 0.00, with z along the axis of Vzz; Cu3's d orbitals hold 9.69 electrons, and dxy + dx²−y² − (dxz + dyz)/2 − dz² is −0.01, with z along the axis of Vzz. These counts move charge from anions to cations, so they compare only between sites with like neighbours, and to about 0.03 electron. A positive imbalance makes Vzz more positive, but uneven p orbitals, which aren't counted, often outweigh it.", "At Sc1, Sc2 and Mg, a coarser mesh of k-points may change the gradient by up to a quarter, or by 0.04 × 10²¹ V/m² where it is small.", "Where the asymmetry is near 1, Vzz's sign and axis say little."]}, "run_times": {"this_property": ["r²SCAN single point with electric field gradients, 2 runs (12 atoms): 16 s (432 k-points) and 23 s (900 k-points) on 16 vCPUs (AMD EPYC).", "r²SCAN single point (12 atoms, 432 k-points): 20 s on 16 vCPUs (AMD EPYC).", "Together these used 16 vCPU-minutes."]}}